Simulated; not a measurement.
{"formula": "CdGaON", "space_group": "Pca2_1", "property": "spontaneous polarisation and its reversal", "method": {"name": "r²SCAN, with a search for a non-polar structure from which the Berry phase could be followed, at 0 K", "program": "The DFT code, with our own scripts for that search", "known_error": "In our tests on eight crystals a second program repeated the reference's energy within about 4 meV per atom, but those references all had sound paths to their crystals, and lay less than 200 meV per atom above them."}, "notes": ["The reference was relaxed with its symmetry held, and is given with its own axes, origin and order of sites.", "Of five far references that were found, DFT was given only the two that a learned potential, PET-OMat, chose after relaxing each itself. No value here is the potential's.", "The remaining notes are on the crystal's structure and ground state.", "The gap of an oxide of Zn, Cd, In or tetravalent Sn in r²SCAN is often half the real one."], "caution": "Some of these results are doubtful; see the notes after them.", "values": {"spontaneous_polarisation_μC_per_cm2": null, "switching_barrier_upper_bound_meV_per_atom": null, "polar_well_depth_upper_bound_meV_per_atom": null, "ideal_switching_field_upper_bound_MV_per_cm": null, "reference_energy_above_the_crystal_meV_per_atom": 167, "reference_structure": {"space_group": "Pbcm", "cell": {"a": 7.237, "b": 6.054, "c": 4.785}, "sites": [["Cd", "4d", 0.1386, 0.0759, 0.25], ["Ga", "4d", 0.3924, 0.5894, 0.25], ["O", "4d", 0.1522, 0.4516, 0.25], ["N", "4d", 0.3989, 0.9011, 0.25]]}}, "structure": {"cell": {"a": 5.803, "b": 6.92, "c": 5.347}, "sites": [["Cd", "4a", 0.0711, 0.1448, 0], ["Ga", "4a", 0.0909, 0.6051, 0.0097], ["O", "4a", 0.0479, 0.1516, 0.4268], ["N", "4a", 0.1042, 0.5937, 0.3694]], "relaxed_in": "r²SCAN", "starting_structure": "a calculated one from the Open Quantum Materials Database"}, "ground_state": {"method": "r²SCAN", "program": "dft", "energy_above_hull_meV_per_atom": 51, "magnetic_order": "none"}, "notes_on_the_results": {"notes": ["No polarisation or barrier is given. The reference is a non-polar structure halfway to the reversed crystal, but it has no gap, or one under 0.15 eV, in r²SCAN (whose gaps are usually too narrow). Each atom is taken straight to a nearby place of its kind in the reversed copy, so routes on which a group turns far, and most on which layers slide, aren't tried.", "With no path to it, a reference this high says little of how firmly the crystal is polar, and no depth is given for the polar well.", "The search went on to far references, which take a large shear, or a shift of over 1.2 Å for some atom or 0.56 Å as a root mean square. Their paths' values are printed only for comparison, since a real crystal may well not switch by so long a route.", "A far one, in space group P222_1, lies 99.1 meV per atom above the crystal. Its unrelaxed path's barrier is 1754 meV per atom, and it carries 110 μC/cm².", "A far one, in space group Pcca, lies 473 meV per atom above the crystal. It gives no polarisation, since it has no gap, or one under 0.15 eV, in r²SCAN (whose gaps are usually too narrow)."]}, "run_times": {"this_property": ["r²SCAN relaxation, 7 runs (16 atoms): from 11 s (120 k-points, 2 steps) to 32 s (96 k-points, 11 steps) on 16 vCPUs (AMD EPYC), summing to 2.3 min.", "r²SCAN single point, 2 runs (16 atoms, 420 k-points): 14 s each on 16 vCPUs (AMD EPYC).", "r²SCAN single point, 2 runs: 18 s (8 atoms, 336 k-points) and 21 s (16 atoms, 192 k-points) on 4 vCPUs (AMD EPYC).", "r²SCAN single point with band energies, 2 runs (16 atoms, 240 k-points): 12 s (bands at 181 k-points) and 25 s (bands at 596 k-points) on 16 vCPUs (AMD EPYC).", "r²SCAN single point with band energies, 3 runs: from 8 s (8 atoms, 200 k-points, bands at 9 k-points) to 22 s (16 atoms, 240 k-points, bands at 8 k-points) on 4 vCPUs (AMD EPYC), summing to 50 s.", "The learned potential PET-OMat, screening of polarisation-switching paths (16 atoms, 5 paths): 25 s on 4 vCPUs (AMD EPYC).", "r²SCAN single point with Berry-phase polarisation, 2 runs (16 atoms, 175 k-points): 72 to 84 s each on 4 vCPUs (AMD EPYC).", "r²SCAN single point with Berry-phase polarisation, 9 runs (16 atoms, 175 k-points): 39 to 63 s each on 16 vCPUs (AMD EPYC), summing to 7.5 min.", "Together these used 3.2 vCPU-hours."]}}